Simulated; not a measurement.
{"formula": "UFe2Al10", "space_group": "Cmcm", "property": "orbital make-up of the electronic states", "method": {"name": "r²SCAN, with Löwdin's projections of the states", "program": "our DFT code", "known_error": "In our tests on 61 crystals, our DFT code and VASP agreed within 0.05 eV on a centre and 1 point on a share nine times in ten, but another choice of orbitals often changes a share by 10 to 60% of itself, and typically moves a centre by 0.1 eV, or by 0.3 for an early metal's d and 0.7 for a metal's p."}, "notes": ["Our DFT code projects the states on free atoms' orbitals, made orthogonal by Löwdin's method, and our own script averages over energy, so counts and shares are approximate.", "A shell's centre is the mean energy of the middle 80% of its filled states, over all its element's atoms, and its marks are the means around their 10% and 90% points. Its count includes its share of the bonds, so a formally empty shell has one too.", "Energies are from the Fermi level, and states are counted down to −12 eV, or −17 for U 6d and Al 3p. A shell may have gaps between its marks, so its centre is a mean and needn't be a level. Weight in a distant band can pull a mark far out, and the centre too.", "In reality the 5f states of U are much changed by spin–orbit coupling and by correlation, which are left out, so their figures are only a rough guide.", "Densities of states are of both spins, and are converged to about 5%, except beside narrow peaks and in dips. Those at the Fermi level are averaged over about 0.1 eV, so beside a steep edge they take in its tail.", "The rest of the states lies in shells that aren't named, such as most elements' outer s, or in no orbital, as between the atoms. Most metals' empty p shells aren't projected on, so their neighbours' counts and shares take in part of that weight.", "The d shell of U is wide enough to take in part of the neighbours' states, so its weight in the filled states and at the Fermi level can be too high.", "The remaining notes are on the crystal's structure and ground state.", "A partly filled 5f shell has several states in r²SCAN, and a calculation can end in one that is up to 0.1 eV per atom above the lowest, with another gap and another ranking of the magnetic orders. In our tests, r²SCAN's volumes for metals with moments on uranium ran from 4% too small to 7% too large.", "Spin–orbit coupling, which is left out, splits the 5f bands of uranium, and DFT can miss strong correlation in them, so the real states at the Fermi level may be quite different.", "r²SCAN can give a metal moments that are too large, or that the real one lacks, and can choose the wrong order."], "caution": "The crystal's structure or ground state is in some doubt; see the notes after the results.", "values": {"filled_shells": {"U 6d": {"electrons_per_atom": 3.1, "centre_eV": -3.06, "lower_mark_eV": -6.9, "upper_mark_eV": -0.7}, "U 5f": {"electrons_per_atom": 3.0, "centre_eV": -0.52, "lower_mark_eV": -1.9, "upper_mark_eV": -0.1}, "Fe 3d": {"electrons_per_atom": 7.1, "centre_eV": -1.6, "lower_mark_eV": -3.5, "upper_mark_eV": -0.5}, "Al 3p": {"electrons_per_atom": 2.1, "centre_eV": -4.01, "lower_mark_eV": -8.3, "upper_mark_eV": -1.0}}, "states_at_the_fermi_level_per_eV_per_atom": 0.45, "mean_states_per_eV_per_atom_in_ranges_from_the_fermi_level": {"−1.5 to 0 eV": 0.79, "−0.3 to 0 eV": 0.69, "0 to 0.3 eV": 0.27, "0 to 1.5 eV": 0.54}, "shares_at_the_fermi_level_percent": {"U 5f": 32, "Fe 3d": 29, "Al 3p": 25, "U 6d": 5, "the rest": 10}, "states_at_the_fermi_level_per_eV_per_atom_of_its_element": {"U 6d": 0.3, "U 5f": 1.85, "Fe 3d": 0.85, "Al 3p": 0.14}}, "structure": {"cell": {"a": 8.839, "b": 10.152, "c": 8.894}, "sites": [["U", "4c", 0, 0.1204, 0.25], ["Fe", "8d", 0.25, 0.25, 0], ["Al", "8e", 0.2261, 0, 0], ["Al", "8f", 0, 0.1597, 0.5975], ["Al", "8f", 0, 0.3753, 0.0512], ["Al", "8g", 0.1511, 0.6286, 0.25], ["Al", "8g", 0.2294, 0.3608, 0.25]], "relaxed_in": "r²SCAN", "starting_structure": "a calculated one from the Materials Project"}, "ground_state": {"method": "r²SCAN", "program": "our DFT code", "energy_above_hull_meV_per_atom": 0, "magnetic_order": "antiferromagnetic", "kind_of_order_is_decided_in_this_method": false}, "notes_on_the_results": {"notes": ["Within 1.5 eV of the Fermi level the density of states, per eV and atom and averaged over about 0.1 eV, is highest (1.01) at −1.45 eV. It stays above half of that from −2.18 to −0.03 eV, which reaches beyond those 1.5 eV. Within 1.5 eV of the Fermi level it is lowest (0.22) at +0.20 eV.", "The remaining notes are on the crystal's structure and ground state.", "The ground state's moments on uranium are the spins alone, without the orbital moments that spin–orbit coupling brings. The real moments on uranium, and their order, may be quite different, and in many such metals they vanish.", "The magnetic order is undecided, since a last start reached a state below the one that is given, and no other orders were tried there.", "Relaxed from the opposed order's symmetrised structure and larger moments, the crystal reaches a state with opposed spins that lies 9.6 meV per magnetic atom below the state that is given. So it would distort, and the values are the undistorted crystal's.", "In its magnetic order, a distortion strains the crystal by up to 0.3% and shifts atoms by up to 0.02 Å, which is averaged out in the structure that is given.", "A further run with spin–orbit coupling ended with markedly other moments than the ground state's, which may or may not be the coupling's doing."]}, "run_times": {"this_property": ["Our DFT code, r²SCAN single point with density of states (52 atoms, 96 k-points, 420-point k-mesh for the density of states, spin-polarised): 24 min on 16 vCPUs (AMD EPYC)."]}}